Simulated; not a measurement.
{"formula": "Rb3U2O7", "space_group": "Cmcm", "property": "Bader charges", "method": {"name": "r²SCAN+U (U = 1 eV on uranium), with Bader's analysis of the density", "program": "our DFT code", "known_error": "In our tests on over 100 crystals, our DFT code's and VASP's mean charges of an element differed by 0.01 e in the median, and by about 0.3 e at most, in perchlorates, where our DFT code's match a calculation with all the electrons."}, "notes": ["Sites are numbered by element in the order of the structure's list, and are given only where an element's atoms differ by 0.05 e or more.", "A Bader charge is not an oxidation state: in a salt it's usually smaller, and in an alloy it also counts how the atoms share the space.", "Our own script averages the atoms' charges, and gives any maximum of the density on a bond between two like atoms of a non-metal or metalloid to those atoms.", "The values leave out spin–orbit coupling.", "The remaining notes are on the crystal's structure and ground state.", "The ground state's moments on uranium are the spins alone, without the orbital moments that spin–orbit coupling brings. The real moments on uranium, and their order, may be quite different, or they may vanish.", "In our tests on UO₂, CeO₂ and CeF₃, the gap in r²SCAN+U was about 1 to 3 eV too narrow (against the measured gaps in Chen and Kaltsoyannis, J. Phys. Chem. C 126, 11426, 2022; Lukens et al., Chemical Science, 2023; and Itoh et al., Journal of Luminescence, 2009).", "With spin–orbit coupling a gap in r²SCAN+U is usually too narrow, so it needn't be nearer the real one than the gap without.", "r²SCAN+U can choose the wrong magnetic order, or give one to a crystal that really has none.", "With a U, an order of the f orbitals can distort a crystal far more than it really does."], "structure": {"cell": {"a": 6.144, "b": 22.724, "c": 6.144}, "sites": [["Rb", "4c", 0, 0.0583, 0.25], ["Rb", "4c", 0, 0.25, 0.25], ["Rb", "4c", 0, 0.4414, 0.25], ["U", "4c", 0, 0.6554, 0.25], ["U", "4c", 0, 0.8458, 0.25], ["O", "4c", 0, 0.5698, 0.25], ["O", "4c", 0, 0.7472, 0.25], ["O", "4c", 0, 0.9323, 0.25], ["O", "16h", 0.2458, 0.344, 0.5039]], "relaxed_in": "r²SCAN+U (U = 1 eV on uranium)", "starting_structure": "a calculated one from the Alexandria database"}, "values": {"mean_charges_e": {"Rb": 0.85, "U": 2.9, "O": -1.19}, "charges_of_unlike_sites_e": {"U1": 3.0, "U2": 2.81, "O1": -1.13, "O2": -1.18, "O3": -1.2, "O4": -1.21}, "mean_basin_volumes_Å3": {"Rb": 24.8, "U": 14.8, "O": 15.6}}, "ground_state": {"method": "r²SCAN+U", "program": "our DFT code", "energy_above_hull_meV_per_atom": 27, "magnetic_order": "ferromagnetic"}, "notes_on_the_results": {"notes": ["The remaining notes are on the crystal's structure and ground state.", "The crystal's relaxation began in space group I4/mmm with 12 atoms in the primitive cell, and didn't keep that symmetry."]}, "run_times": {"this_property": ["Our DFT code, r²SCAN+U single point with Bader charges (24 atoms, 100 k-points, spin-polarised): 53 s on 16 vCPUs (AMD EPYC)."]}}